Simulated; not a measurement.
{"formula": "CrCoRh", "space_group": "Cmcm", "property": "plasma frequency and Fermi velocity", "method": {"name": "r²SCAN", "program": "The DFT code and BoltzTraP2 26.3.1", "known_error": "In our tests on 28 metals, its plasma frequencies missed the measured ones by 13% in the median and were mostly too high, most of all in the magnets Fe and FeSn, at 1.7 and 2.6 times the measured."}, "notes": ["BoltzTraP2 interpolated the bands from 2749 irreducible k-points. The sums over the Fermi surface are at 300 K, without spin–orbit coupling, averaged over magnetic domains. The plasma frequency is Drude's, unscreened. All electrons are taken to have one mean free path λ, which isn't calculated. Correlations that make electrons heavier are left out.", "These are the figures of the magnetic order that is given, and can change much with that order.", "The remaining notes are on the crystal's structure and ground state.", "r²SCAN puts the magnetic metals Cr, Fe and Co too low in energy beside many of their compounds, so one that has been made can seem unstable, most of all where that element is among its competing phases.", "r²SCAN can give a metal moments that are too large, or that the real one lacks, and can choose the wrong order.", "r²SCAN's large moments on Cr made several metals' volumes over 5% too large in our tests."], "caution": "The crystal's structure or ground state is in some doubt; see the notes after the results.", "structure": {"cell": {"a": 2.69, "b": 13.497, "c": 4.209}, "sites": [["Cr", "4c", 0, 0.0586, 0.25], ["Co", "4c", 0, 0.7266, 0.25], ["Rh", "4c", 0, 0.3881, 0.25]], "relaxed_in": "r²SCAN", "starting_structure": "a calculated one from the Alexandria database"}, "values": {"plasma_frequency_eV": 2.41, "rms_fermi_velocity_1e5_m_per_s": 1.81, "resistivity_times_mean_free_path_1e-16_ohm_m2": 17.0, "lowest_plasma_frequency_eV": 2.12, "highest_plasma_frequency_eV": 2.72, "resistivity_times_mean_free_path_along_best_axis_1e-16_ohm_m2": 13.3, "resistivity_times_mean_free_path_along_worst_axis_1e-16_ohm_m2": 22.5}, "ground_state": {"method": "r²SCAN", "program": "dft", "energy_above_hull_meV_per_atom": 163, "magnetic_order": "antiferromagnetic"}, "notes_on_the_results": {"notes": ["The plasma frequency is 2.72 eV along c, 2.33 along a and 2.12 along b, with a root mean square of 2.41. On their own k-mesh, these sums have 0.86 states per eV and atom at the Fermi level.", "The resistivity times λ is 13.3 × 10⁻¹⁶ Ω m² along c, 17.6 along a and 22.5 along b, with a harmonic mean of 17.0.", "The remaining notes are on the crystal's structure and ground state.", "In its magnetic order, a distortion shifts atoms by up to 0.04 Å, which is averaged out in the structure that is given."]}, "run_times": {"this_property": ["r²SCAN single point with band energies, 15 runs (12 atoms, 800 k-points, spin-polarised): from 28 s (bands at 140 k-points) to 1.9 min (bands at 320 k-points) on 16 vCPUs, summing to 16 min.", "BoltzTraP2, band interpolation and Boltzmann transport, 4 runs (12 atoms, 24 bands): from 8 s (140 irreducible k-points) to 59 s (2,749 irreducible k-points) on 4 vCPUs (AMD EPYC), summing to 93 s.", "Together these used 4.4 vCPU-hours."]}}